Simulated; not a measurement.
{"material": "amorphous Si₀.₆Sr₀.₄O₁.₆ on 4H-SiC", "family": "amorphous insulators on GaN and silicon carbide", "design": {"channel": "4H-SiC", "host": "Si", "guest": "Sr", "share": 0.4, "nitrogen": 0}, "what": "one periodic stack of amorphous Si₀.₆Sr₀.₄O₁.₆ and 4H-SiC(0001), with two interfaces", "formula": "Sr16C120H24O76Si144", "method": "Quenched from the melt with the learned potential PET-MAD, and partly relaxed in r²SCAN with the channel's inner planes held. The barriers use this stack's line-up, HSE06 edges for the channel, and dielectric-dependent PBE0 edges for the vibrating glass. The channel is two mirrored halves, whose backs are capped with hydrogen and face each other across a gap.", "check_against_measurements": {"summary": "Barriers for holes were compared with 18 photoemission values from three groups, mostly of simple oxides on GaN. A change of insulator within one group's values was 0.63 eV off, against 1.03 eV for predicting no change, but among the metal oxides alone it was hardly better than predicting no change. Barriers for electrons failed the same check (1.6 eV off, no better than no change), and oxynitrides, the interface's own dipole and the other properties are unchecked.", "properties": {"barrier for holes": {"bar": "missed, with an error in a change of 0.63 eV, where 0.5 was allowed and predicting no change gives 1.03", "least_change_taken_as_resolved": "0.65 eV"}}, "failed": {"barrier for electrons": "an error in a change of 1.63 eV, against a bar of 0.50 and 1.60 for predicting no change"}}, "known_limit": "Against 12 measured cases on GaN and SiC, ten of this method's conduction edges were within about 0.8 eV, as often high as low. MgO's was about 3 eV too low, and that of an oxide of Al and Ti 1.5 eV too high. So a change in the barrier for electrons between insulators was no better than predicting none.", "caveats": ["By our own rule, a cell is partly crystallised if its cations' strongest Bragg peak is over half a perfect crystal's. Glassy ones have 0.15 to 0.4 of it, and some lie between.", "The hybrid's gaps of these glasses can miss those of real films by about 2 eV either way. Silica's is 9.9 eV against a measured 8.9 (Afanas'ev and Stesmans, 2000), and MgO's barriers on GaN are 2.3 eV for holes and 0.1 for electrons, against a measured 1.2 and 2.8 (Supardan and colleagues, 2019)."], "against_photoemission": "This very pair wasn't compared. In the check's SiO₂ on 4H-SiC, the insulator's conduction edge over the channel's valence edge is 0.13 eV above one group's measured value, and the barrier for holes is 0.88 eV above one group's measured value. This design may miss by another amount.", "quench_ps": 13.8, "partly_crystallised": false, "strongest_bragg_peak_of_the_cations": 0.215, "barriers_ev": {"electrons": 1.116, "holes": 3.465}, "r2scan_gap_at_one_k_point_ev": 1.681, "largest_force_left_ev_angstrom": 0.223, "structure_from_learned_potential": {"lattice_angstrom": [[9.228, 5.328, 0.0], [-9.228, 5.328, 0.0], [0.0, 0.0, 46.905]], "sites_fractional": [["Si", 0.0027, 0.5064, 0.5827], ["Si", 0.1667, 0.8414, 0.5879], ["Si", 0.0021, 0.0143, 0.5891], ["Si", 0.1621, 0.3413, 0.5821], ["Si", 0.3333, 0.6714, 0.5817], ["Si", 0.3328, 0.1776, 0.5857], ["Si", 0.5046, 0.5055, 0.5833], ["Si", 0.6638, 0.8396, 0.5832], ["Si", 0.4972, 0.003, 0.5831], ["Si", 0.6646, 0.3328, 0.5836], ["Si", 0.8319, 0.676, 0.585], ["Si", 0.835, 0.1745, 0.5822], ["C", 0.1673, 0.6745, 0.571], ["C", 0.3321, 0.0067, 0.572], ["C", 0.1636, 0.1724, 0.5717], ["C", 0.336, 0.5042, 0.5706], ["C", 0.4991, 0.8383, 0.5691], ["C", 0.5019, 0.3389, 0.5705], ["C", 0.6672, 0.6738, 0.5704], ["C", 0.8345, 0.0046, 0.5722], ["C", 0.6649, 0.1677, 0.5701], ["C", 0.8324, 0.5063, 0.572], ["C", 0.0, 0.8431, 0.5738], ["C", 0.9977, 0.3396, 0.568], ["Si", 0.1667, 0.6686, 0.5306], ["Si", 0.3325, 0.0008, 0.5314], ["Si", 0.1653, 0.1663, 0.5312], ["Si", 0.3339, 0.5003, 0.5302], ["Si", 0.4999, 0.8343, 0.5297], ["Si", 0.5, 0.3339, 0.5305], ["Si", 0.667, 0.6679, 0.5303], ["Si", 0.8346, 0.0005, 0.5311], ["Si", 0.666, 0.1665, 0.5301], ["Si", 0.833, 0.5013, 0.5309], ["Si", 0.0004, 0.8361, 0.532], ["Si", 0.9996, 0.3342, 0.5293], ["C", 0.1667, 0.5, 0.5173], ["C", 0.3333, 0.8333, 0.5173], ["C", 0.1667, 1.0, 0.5173], ["C", 0.3333, 0.3333, 0.5173], ["C", 0.5, 0.6667, 0.5173], ["C", 0.5, 0.1667, 0.5173], ["C", 0.6667, 0.5, 0.5173], ["C", 0.8333, 0.8333, 0.5173], ["C", 0.6667, 1.0, 0.5173], ["C", 0.8333, 0.3333, 0.5173], ["C", 0.0, 0.6667, 0.5173], ["C", 0.0, 0.1667, 0.5173], ["Si", 0.1667, 0.5, 0.4769], ["Si", 0.3333, 0.8333, 0.4769], ["Si", 0.1667, 1.0, 0.4769], ["Si", 0.3333, 0.3333, 0.4769], ["Si", 0.5, 0.6667, 0.4769], ["Si", 0.5, 0.1667, 0.4769], ["Si", 0.6667, 0.5, 0.4769], ["Si", 0.8333, 0.8333, 0.4769], ["Si", 0.6667, 1.0, 0.4769], ["Si", 0.8333, 0.3333, 0.4769], ["Si", 0.0, 0.6667, 0.4769], ["Si", 0.0, 0.1667, 0.4769], ["C", 0.1667, 0.6667, 0.4634], ["C", 0.3333, 0.0, 0.4634], ["C", 0.1667, 0.1667, 0.4634], ["C", 0.3333, 0.5, 0.4634], ["C", 0.5, 0.8333, 0.4634], ["C", 0.5, 0.3333, 0.4634], ["C", 0.6667, 0.6667, 0.4634], ["C", 0.8333, 0.0, 0.4634], ["C", 0.6667, 0.1667, 0.4634], ["C", 0.8333, 0.5, 0.4634], ["C", 0.0, 0.8333, 0.4634], ["C", 0.0, 0.3333, 0.4634], ["Si", 0.1667, 0.6667, 0.4232], ["Si", 0.3333, 0.0, 0.4232], ["Si", 0.1667, 0.1667, 0.4232], ["Si", 0.3333, 0.5, 0.4232], ["Si", 0.5, 0.8333, 0.4232], ["Si", 0.5, 0.3333, 0.4232], ["Si", 0.6667, 0.6667, 0.4232], ["Si", 0.8333, 0.0, 0.4232], ["Si", 0.6667, 0.1667, 0.4232], ["Si", 0.8333, 0.5, 0.4232], ["Si", 0.0, 0.8333, 0.4232], ["Si", 0.0, 0.3333, 0.4232], ["C", 1.0, 0.5, 0.4099], ["C", 0.1667, 0.8333, 0.4099], ["C", 0.0, 0.0, 0.4099], ["C", 0.1667, 0.3333, 0.4099], ["C", 0.3333, 0.6667, 0.4099], ["C", 0.3333, 0.1667, 0.4099], ["C", 0.5, 0.5, 0.4099], ["C", 0.6667, 0.8333, 0.4099], ["C", 0.5, 1.0, 0.4099], ["C", 0.6667, 0.3333, 0.4099], ["C", 0.8333, 0.6667, 0.4099], ["C", 0.8333, 0.1667, 0.4099], ["Si", 1.0, 0.5, 0.3695], ["Si", 0.1667, 0.8333, 0.3695], ["Si", 0.0, 0.0, 0.3695], ["Si", 0.1667, 0.3333, 0.3695], ["Si", 0.3333, 0.6667, 0.3695], ["Si", 0.3333, 0.1667, 0.3695], ["Si", 0.5, 0.5, 0.3695], ["Si", 0.6667, 0.8333, 0.3695], ["Si", 0.5, 1.0, 0.3695], ["Si", 0.6667, 0.3333, 0.3695], ["Si", 0.8333, 0.6667, 0.3695], ["Si", 0.8333, 0.1667, 0.3695], ["C", 0.1667, 0.6667, 0.3561], ["C", 0.3333, 0.0, 0.3561], ["C", 0.1667, 0.1667, 0.3561], ["C", 0.3333, 0.5, 0.3561], ["C", 0.5, 0.8333, 0.3561], ["C", 0.5, 0.3333, 0.3561], ["C", 0.6667, 0.6667, 0.3561], ["C", 0.8333, 0.0, 0.3561], ["C", 0.6667, 0.1667, 0.3561], ["C", 0.8333, 0.5, 0.3561], ["C", 0.0, 0.8333, 0.3561], ["C", 0.0, 0.3333, 0.3561], ["H", 0.1667, 0.6667, 0.3333], ["H", 0.3333, 0.0, 0.3333], ["H", 0.1667, 0.1667, 0.3333], ["H", 0.3333, 0.5, 0.3333], ["H", 0.5, 0.8333, 0.3333], ["H", 0.5, 0.3333, 0.3333], ["H", 0.6667, 0.6667, 0.3333], ["H", 0.8333, 0.0, 0.3333], ["H", 0.6667, 0.1667, 0.3333], ["H", 0.8333, 0.5, 0.3333], ["H", 0.0, 0.8333, 0.3333], ["H", 0.0, 0.3333, 0.3333], ["Si", 0.9999, 0.5038, 0.0013], ["Si", 0.1687, 0.8344, 0.0023], ["Si", 0.9999, 0.998, 0.9987], ["Si", 0.1712, 0.3356, 0.998], ["Si", 0.3354, 0.6667, 0.9978], ["Si", 0.3338, 0.1656, 0.9974], ["Si", 0.5037, 0.4982, 0.9965], ["Si", 0.6707, 0.8354, 0.0017], ["Si", 0.5071, 0.001, 0.0013], ["Si", 0.6669, 0.3305, 0.9982], ["Si", 0.8364, 0.6673, 0.0003], ["Si", 0.8371, 0.1678, 0.001], ["C", 0.1699, 0.6673, 0.0137], ["C", 0.338, 0.0006, 0.0126], ["C", 0.1679, 0.1667, 0.0123], ["C", 0.3379, 0.5018, 0.0119], ["C", 0.5013, 0.8321, 0.0135], ["C", 0.5007, 0.3321, 0.0119], ["C", 0.6693, 0.6669, 0.0121], ["C", 0.8358, 0.0015, 0.0142], ["C", 0.6701, 0.1673, 0.0139], ["C", 0.8319, 0.4993, 0.0136], ["C", 0.0013, 0.8328, 0.0142], ["C", 0.0025, 0.3362, 0.0123], ["Si", 0.1675, 0.6665, 0.0538], ["Si", 0.3344, 0.0007, 0.0535], ["Si", 0.1674, 0.1672, 0.0527], ["Si", 0.3345, 0.5, 0.0525], ["Si", 0.4997, 0.8327, 0.0538], ["Si", 0.4995, 0.3333, 0.0525], ["Si", 0.6668, 0.6662, 0.0532], ["Si", 0.834, 0.0004, 0.054], ["Si", 0.6671, 0.167, 0.0539], ["Si", 0.8326, 0.4997, 0.0537], ["Si", 0.9999, 0.8333, 0.054], ["Si", 0.0006, 0.3338, 0.0533], ["C", 0.1667, 0.5, 0.067], ["C", 0.3333, 0.8333, 0.067], ["C", 0.1667, 1.0, 0.067], ["C", 0.3333, 0.3333, 0.067], ["C", 0.5, 0.6667, 0.067], ["C", 0.5, 0.1667, 0.067], ["C", 0.6667, 0.5, 0.067], ["C", 0.8333, 0.8333, 0.067], ["C", 0.6667, 1.0, 0.067], ["C", 0.8333, 0.3333, 0.067], ["C", 0.0, 0.6667, 0.067], ["C", 0.0, 0.1667, 0.067], ["Si", 0.1667, 0.5, 0.1074], ["Si", 0.3333, 0.8333, 0.1074], ["Si", 0.1667, 1.0, 0.1074], ["Si", 0.3333, 0.3333, 0.1074], ["Si", 0.5, 0.6667, 0.1074], ["Si", 0.5, 0.1667, 0.1074], ["Si", 0.6667, 0.5, 0.1074], ["Si", 0.8333, 0.8333, 0.1074], ["Si", 0.6667, 1.0, 0.1074], ["Si", 0.8333, 0.3333, 0.1074], ["Si", 0.0, 0.6667, 0.1074], ["Si", 0.0, 0.1667, 0.1074], ["C", 0.1667, 0.6667, 0.1208], ["C", 0.3333, 0.0, 0.1208], ["C", 0.1667, 0.1667, 0.1208], ["C", 0.3333, 0.5, 0.1208], ["C", 0.5, 0.8333, 0.1208], ["C", 0.5, 0.3333, 0.1208], ["C", 0.6667, 0.6667, 0.1208], ["C", 0.8333, 0.0, 0.1208], ["C", 0.6667, 0.1667, 0.1208], ["C", 0.8333, 0.5, 0.1208], ["C", 0.0, 0.8333, 0.1208], ["C", 0.0, 0.3333, 0.1208], ["Si", 0.1667, 0.6667, 0.161], ["Si", 0.3333, 0.0, 0.161], ["Si", 0.1667, 0.1667, 0.161], ["Si", 0.3333, 0.5, 0.161], ["Si", 0.5, 0.8333, 0.161], ["Si", 0.5, 0.3333, 0.161], ["Si", 0.6667, 0.6667, 0.161], ["Si", 0.8333, 0.0, 0.161], ["Si", 0.6667, 0.1667, 0.161], ["Si", 0.8333, 0.5, 0.161], ["Si", 0.0, 0.8333, 0.161], ["Si", 0.0, 0.3333, 0.161], ["C", 1.0, 0.5, 0.1743], ["C", 0.1667, 0.8333, 0.1743], ["C", 0.0, 0.0, 0.1743], ["C", 0.1667, 0.3333, 0.1743], ["C", 0.3333, 0.6667, 0.1743], ["C", 0.3333, 0.1667, 0.1743], ["C", 0.5, 0.5, 0.1743], ["C", 0.6667, 0.8333, 0.1743], ["C", 0.5, 1.0, 0.1743], ["C", 0.6667, 0.3333, 0.1743], ["C", 0.8333, 0.6667, 0.1743], ["C", 0.8333, 0.1667, 0.1743], ["Si", 1.0, 0.5, 0.2147], ["Si", 0.1667, 0.8333, 0.2147], ["Si", 0.0, 0.0, 0.2147], ["Si", 0.1667, 0.3333, 0.2147], ["Si", 0.3333, 0.6667, 0.2147], ["Si", 0.3333, 0.1667, 0.2147], ["Si", 0.5, 0.5, 0.2147], ["Si", 0.6667, 0.8333, 0.2147], ["Si", 0.5, 1.0, 0.2147], ["Si", 0.6667, 0.3333, 0.2147], ["Si", 0.8333, 0.6667, 0.2147], ["Si", 0.8333, 0.1667, 0.2147], ["C", 0.1667, 0.6667, 0.2282], ["C", 0.3333, 0.0, 0.2282], ["C", 0.1667, 0.1667, 0.2282], ["C", 0.3333, 0.5, 0.2282], ["C", 0.5, 0.8333, 0.2282], ["C", 0.5, 0.3333, 0.2282], ["C", 0.6667, 0.6667, 0.2282], ["C", 0.8333, 0.0, 0.2282], ["C", 0.6667, 0.1667, 0.2282], ["C", 0.8333, 0.5, 0.2282], ["C", 0.0, 0.8333, 0.2282], ["C", 0.0, 0.3333, 0.2282], ["H", 0.1667, 0.6667, 0.251], ["H", 0.3333, 0.0, 0.251], ["H", 0.1667, 0.1667, 0.251], ["H", 0.3333, 0.5, 0.251], ["H", 0.5, 0.8333, 0.251], ["H", 0.5, 0.3333, 0.251], ["H", 0.6667, 0.6667, 0.251], ["H", 0.8333, 0.0, 0.251], ["H", 0.6667, 0.1667, 0.251], ["H", 0.8333, 0.5, 0.251], ["H", 0.0, 0.8333, 0.251], ["H", 0.0, 0.3333, 0.251], ["O", 0.0514, 0.2693, 0.9011], ["Si", 0.9399, 0.2859, 0.8813], ["Sr", 0.3463, 0.9817, 0.9326], ["O", 0.4572, 0.8001, 0.6637], ["Sr", 0.6039, 0.4547, 0.7105], ["O", 0.0259, 0.6796, 0.9194], ["O", 0.1673, 0.3427, 0.9638], ["Si", 0.3061, 0.0898, 0.7533], ["O", 0.6392, 0.8382, 0.6184], ["O", 0.6337, 0.6687, 0.6673], ["O", 0.4577, 0.8576, 0.7146], ["O", 0.1344, 0.117, 0.6776], ["Si", 0.5676, 0.4799, 0.8466], ["O", 0.154, 0.8229, 0.9665], ["Sr", 0.1904, 0.1772, 0.8162], ["O", 0.8598, 0.5224, 0.7032], ["O", 0.1646, 0.3262, 0.716], ["Si", 0.4514, 0.0295, 0.8466], ["O", 0.5375, 0.3741, 0.8749], ["O", 0.1421, 0.3637, 0.6156], ["O", 0.0247, 0.3614, 0.8513], ["O", 0.8237, 0.1491, 0.9651], ["Si", 0.1795, 0.4831, 0.7242], ["Sr", 0.5094, 0.6702, 0.9318], ["O", 0.6391, 0.643, 0.8593], ["O", 0.3099, 0.1456, 0.9005], ["Sr", 0.7284, 0.8395, 0.7085], ["Si", 0.9084, 0.523, 0.7353], ["O", 0.6552, 0.3047, 0.6177], ["O", 0.9992, 0.5298, 0.8148], ["O", 0.1441, 0.9559, 0.7561], ["Si", 0.6833, 0.0059, 0.9538], ["O", 0.6858, 0.0576, 0.7417], ["O", 0.5456, 0.6301, 0.7368], ["O", 0.2528, 0.5922, 0.6961], ["O", 0.3547, 0.1963, 0.78], ["Sr", 0.3412, 0.0603, 0.6557], ["O", 0.8634, 0.837, 0.7616], ["O", 0.9194, 0.7345, 0.8559], ["O", 0.7646, 0.4259, 0.7539], ["O", 0.1647, 0.844, 0.6219], ["Si", 0.9984, 0.1053, 0.6575], ["O", 0.9824, 0.98, 0.9652], ["O", 0.041, 0.2807, 0.6597], ["O", 0.8109, 0.681, 0.6204], ["O", 0.4921, 0.8229, 0.7667], ["O", 0.6991, 0.4806, 0.6572], ["Si", 0.0106, 0.6841, 0.9529], ["Si", 0.4265, 0.1987, 0.8766], ["O", 0.2351, 0.8279, 0.6828], ["Si", 0.3482, 0.5294, 0.8185], ["O", 0.5495, 0.0466, 0.8203], ["Si", 0.4508, 0.6522, 0.76], ["Si", 0.9862, 0.8338, 0.7421], ["O", 0.854, 0.1962, 0.6165], ["O", 0.0018, 0.5336, 0.966], ["O", 0.6681, 0.9792, 0.9195], ["Sr", 0.8749, 0.666, 0.8005], ["Sr", 0.7264, 0.4456, 0.9242], ["O", 0.3221, 0.6718, 0.8949], ["Si", 0.5152, 0.9505, 0.7438], ["Si", 0.9786, 0.3416, 0.6332], ["O", 0.3262, 0.1456, 0.9633], ["Si", 0.3411, 0.7712, 0.6899], ["O", 0.1842, 0.4181, 0.8077], ["Si", 0.2432, 0.2419, 0.7008], ["Si", 0.8066, 0.7909, 0.8567], ["O", 0.9586, 0.8386, 0.7088], ["Si", 0.4925, 0.8325, 0.6304], ["Sr", 0.9898, 0.7063, 0.6662], ["O", 0.3981, 0.4274, 0.8358], ["O", 0.5348, 0.0023, 0.965], ["Sr", 0.3268, 0.487, 0.6521], ["O", 0.3351, 0.1996, 0.619], ["O", 0.3078, 0.173, 0.7237], ["O", 0.6551, 0.4596, 0.8216], ["O", 0.3823, 0.353, 0.6834], ["O", 0.003, 0.0405, 0.6249], ["O", 0.5253, 0.5202, 0.6187], ["Si", 0.7, 0.3302, 0.6512], ["O", 0.6739, 0.3211, 0.9644], ["O", 0.9964, 0.6844, 0.7499], ["Sr", 0.1337, 0.4885, 0.93], ["O", 0.8019, 0.127, 0.8722], ["O", 0.5227, 0.1151, 0.8776], ["O", 0.3306, 0.8631, 0.8566], ["O", 0.8263, 0.8794, 0.8278], ["O", 0.8574, 0.6671, 0.9644], ["O", 0.3587, 0.6543, 0.8389], ["Sr", 0.1328, 0.1506, 0.9331], ["Sr", 0.8209, 0.2218, 0.7008], ["O", 0.4939, 0.9781, 0.6188], ["O", 0.8923, 0.3952, 0.8949], ["O", 0.8485, 0.0263, 0.674], ["O", 0.9026, 0.2421, 0.8007], ["O", 0.3632, 0.1268, 0.8439], ["O", 0.5216, 0.5089, 0.9622], ["O", 0.0167, 0.4494, 0.7316], ["O", 0.3359, 0.6749, 0.963], ["O", 0.428, 0.0369, 0.7502], ["O", 0.5694, 0.8691, 0.8693], ["Si", 0.397, 0.7578, 0.8666], ["O", 0.599, 0.2113, 0.6738], ["Sr", 0.6269, 0.2641, 0.7911], ["Sr", 0.7404, 0.9853, 0.7953], ["Si", 0.6648, 0.5961, 0.6411], ["O", 0.2799, 0.5637, 0.751], ["O", 0.807, 0.8838, 0.8856], ["O", 0.3545, 0.6858, 0.6168], ["Sr", 0.0511, 0.6257, 0.8677], ["Si", 0.7184, 0.9714, 0.8867], ["O", 0.8639, 0.3598, 0.6564], ["Si", 0.0136, 0.3878, 0.8168], ["O", 0.6711, 0.8558, 0.9658], ["O", 0.0084, 0.4968, 0.6175], ["O", 0.4594, 0.5974, 0.7921]]}, "structure_after_r2scan": {"lattice_angstrom": [[9.228, 5.328, 0.0], [-9.228, 5.328, 0.0], [0.0, 0.0, 46.905]], "sites_fractional": [["Si", 0.0022, 0.5025, 0.583], ["Si", 0.1671, 0.8375, 0.5875], ["Si", 0.0013, 0.0094, 0.5885], ["Si", 0.1617, 0.3372, 0.5822], ["Si", 0.3333, 0.667, 0.5823], ["Si", 0.3331, 0.1743, 0.5864], ["Si", 0.5063, 0.5017, 0.5831], ["Si", 0.6647, 0.8362, 0.5831], ["Si", 0.4972, 0.9989, 0.5833], ["Si", 0.6647, 0.3286, 0.584], ["Si", 0.8324, 0.672, 0.585], ["Si", 0.834, 0.1704, 0.5823], ["C", 0.1673, 0.6704, 0.5713], ["C", 0.3324, 0.0039, 0.5723], ["C", 0.1643, 0.1695, 0.5719], ["C", 0.3362, 0.5006, 0.571], ["C", 0.4987, 0.8344, 0.5694], ["C", 0.5021, 0.3348, 0.5707], ["C", 0.6682, 0.6712, 0.5705], ["C", 0.8342, 0.0018, 0.572], ["C", 0.6647, 0.1643, 0.5703], ["C", 0.8325, 0.5026, 0.5724], ["C", 0.0002, 0.8394, 0.5737], ["C", 0.9974, 0.3364, 0.5683], ["Si", 0.1668, 0.6679, 0.5308], ["Si", 0.3328, 0.0006, 0.5315], ["Si", 0.1656, 0.166, 0.5312], ["Si", 0.334, 0.4997, 0.5303], ["Si", 0.4997, 0.8337, 0.5298], ["Si", 0.5001, 0.333, 0.5306], ["Si", 0.6672, 0.6675, 0.5303], ["Si", 0.8343, 0.0001, 0.5309], ["Si", 0.6658, 0.1659, 0.5302], ["Si", 0.833, 0.5005, 0.531], ["Si", 0.0003, 0.8353, 0.5319], ["Si", 0.9993, 0.3337, 0.5294], ["C", 0.1667, 0.5, 0.5173], ["C", 0.3333, 0.8333, 0.5173], ["C", 0.1667, 1.0, 0.5173], ["C", 0.3333, 0.3333, 0.5173], ["C", 0.5, 0.6667, 0.5173], ["C", 0.5, 0.1667, 0.5173], ["C", 0.6667, 0.5, 0.5173], ["C", 0.8333, 0.8333, 0.5173], ["C", 0.6667, 1.0, 0.5173], ["C", 0.8333, 0.3333, 0.5173], ["C", 0.0, 0.6667, 0.5173], ["C", 0.0, 0.1667, 0.5173], ["Si", 0.1667, 0.5, 0.4769], ["Si", 0.3333, 0.8333, 0.4769], ["Si", 0.1667, 1.0, 0.4769], ["Si", 0.3333, 0.3333, 0.4769], ["Si", 0.5, 0.6667, 0.4769], ["Si", 0.5, 0.1667, 0.4769], ["Si", 0.6667, 0.5, 0.4769], ["Si", 0.8333, 0.8333, 0.4769], ["Si", 0.6667, 1.0, 0.4769], ["Si", 0.8333, 0.3333, 0.4769], ["Si", 0.0, 0.6667, 0.4769], ["Si", 0.0, 0.1667, 0.4769], ["C", 0.1667, 0.6667, 0.4634], ["C", 0.3333, 0.0, 0.4634], ["C", 0.1667, 0.1667, 0.4634], ["C", 0.3333, 0.5, 0.4634], ["C", 0.5, 0.8333, 0.4634], ["C", 0.5, 0.3333, 0.4634], ["C", 0.6667, 0.6667, 0.4634], ["C", 0.8333, 0.0, 0.4634], ["C", 0.6667, 0.1667, 0.4634], ["C", 0.8333, 0.5, 0.4634], ["C", 0.0, 0.8333, 0.4634], ["C", 0.0, 0.3333, 0.4634], ["Si", 0.1667, 0.6667, 0.4232], ["Si", 0.3333, 0.0, 0.4232], ["Si", 0.1667, 0.1667, 0.4232], ["Si", 0.3333, 0.5, 0.4232], ["Si", 0.5, 0.8333, 0.4232], ["Si", 0.5, 0.3333, 0.4232], ["Si", 0.6667, 0.6667, 0.4232], ["Si", 0.8333, 0.0, 0.4232], ["Si", 0.6667, 0.1667, 0.4232], ["Si", 0.8333, 0.5, 0.4232], ["Si", 0.0, 0.8333, 0.4232], ["Si", 0.0, 0.3333, 0.4232], ["C", 1.0, 0.5, 0.4099], ["C", 0.1667, 0.8333, 0.4099], ["C", 0.0, 0.0, 0.4099], ["C", 0.1667, 0.3333, 0.4099], ["C", 0.3333, 0.6667, 0.4099], ["C", 0.3333, 0.1667, 0.4099], ["C", 0.5, 0.5, 0.4099], ["C", 0.6667, 0.8333, 0.4099], ["C", 0.5, 1.0, 0.4099], ["C", 0.6667, 0.3333, 0.4099], ["C", 0.8333, 0.6667, 0.4099], ["C", 0.8333, 0.1667, 0.4099], ["Si", 1.0, 0.5, 0.3695], ["Si", 0.1667, 0.8333, 0.3695], ["Si", 0.0, 0.0, 0.3695], ["Si", 0.1667, 0.3333, 0.3695], ["Si", 0.3333, 0.6667, 0.3695], ["Si", 0.3333, 0.1667, 0.3695], ["Si", 0.5, 0.5, 0.3695], ["Si", 0.6667, 0.8333, 0.3695], ["Si", 0.5, 1.0, 0.3695], ["Si", 0.6667, 0.3333, 0.3695], ["Si", 0.8333, 0.6667, 0.3695], ["Si", 0.8333, 0.1667, 0.3695], ["C", 0.1667, 0.6667, 0.3561], ["C", 0.3333, 0.0, 0.3561], ["C", 0.1667, 0.1667, 0.3561], ["C", 0.3333, 0.5, 0.3561], ["C", 0.5, 0.8333, 0.3561], ["C", 0.5, 0.3333, 0.3561], ["C", 0.6667, 0.6667, 0.3561], ["C", 0.8333, 0.0, 0.3561], ["C", 0.6667, 0.1667, 0.3561], ["C", 0.8333, 0.5, 0.3561], ["C", 0.0, 0.8333, 0.3561], ["C", 0.0, 0.3333, 0.3561], ["H", 0.1667, 0.6667, 0.3333], ["H", 0.3333, 0.0, 0.3333], ["H", 0.1667, 0.1667, 0.3333], ["H", 0.3333, 0.5, 0.3333], ["H", 0.5, 0.8333, 0.3333], ["H", 0.5, 0.3333, 0.3333], ["H", 0.6667, 0.6667, 0.3333], ["H", 0.8333, 0.0, 0.3333], ["H", 0.6667, 0.1667, 0.3333], ["H", 0.8333, 0.5, 0.3333], ["H", 0.0, 0.8333, 0.3333], ["H", 0.0, 0.3333, 0.3333], ["Si", 0.9973, 0.5, 0.0023], ["Si", 0.1637, 0.8295, 0.0024], ["Si", 0.9969, 0.9947, 0.9992], ["Si", 0.1693, 0.3321, 0.9982], ["Si", 0.3319, 0.664, 0.9982], ["Si", 0.3324, 0.1616, 0.9972], ["Si", 0.5015, 0.4956, 0.9969], ["Si", 0.6679, 0.8323, 0.0018], ["Si", 0.5046, 0.9984, 0.0019], ["Si", 0.6659, 0.3286, 0.9988], ["Si", 0.8332, 0.664, 0.001], ["Si", 0.8338, 0.1642, 0.0011], ["C", 0.1674, 0.6645, 0.0141], ["C", 0.3346, 0.9964, 0.0125], ["C", 0.1667, 0.1639, 0.0122], ["C", 0.3356, 0.4991, 0.0118], ["C", 0.4989, 0.8293, 0.0137], ["C", 0.4986, 0.3293, 0.0118], ["C", 0.6667, 0.6644, 0.0123], ["C", 0.8333, 0.9987, 0.0143], ["C", 0.6681, 0.1652, 0.0141], ["C", 0.83, 0.4969, 0.0143], ["C", 0.9987, 0.8304, 0.0144], ["C", 0.0004, 0.3325, 0.0123], ["Si", 0.1673, 0.6662, 0.054], ["Si", 0.3337, 0.9998, 0.0535], ["Si", 0.1673, 0.1666, 0.0526], ["Si", 0.3341, 0.4996, 0.0525], ["Si", 0.4993, 0.832, 0.0538], ["Si", 0.499, 0.3326, 0.0525], ["Si", 0.6664, 0.6658, 0.0533], ["Si", 0.8335, 1.0, 0.054], ["Si", 0.6669, 0.1666, 0.0539], ["Si", 0.8321, 0.4993, 0.054], ["Si", 0.9995, 0.8329, 0.054], ["Si", 0.0, 0.3329, 0.0534], ["C", 0.1667, 0.5, 0.067], ["C", 0.3333, 0.8333, 0.067], ["C", 0.1667, 1.0, 0.067], ["C", 0.3333, 0.3333, 0.067], ["C", 0.5, 0.6667, 0.067], ["C", 0.5, 0.1667, 0.067], ["C", 0.6667, 0.5, 0.067], ["C", 0.8333, 0.8333, 0.067], ["C", 0.6667, 1.0, 0.067], ["C", 0.8333, 0.3333, 0.067], ["C", 0.0, 0.6667, 0.067], ["C", 0.0, 0.1667, 0.067], ["Si", 0.1667, 0.5, 0.1074], ["Si", 0.3333, 0.8333, 0.1074], ["Si", 0.1667, 1.0, 0.1074], ["Si", 0.3333, 0.3333, 0.1074], ["Si", 0.5, 0.6667, 0.1074], ["Si", 0.5, 0.1667, 0.1074], ["Si", 0.6667, 0.5, 0.1074], ["Si", 0.8333, 0.8333, 0.1074], ["Si", 0.6667, 1.0, 0.1074], ["Si", 0.8333, 0.3333, 0.1074], ["Si", 0.0, 0.6667, 0.1074], ["Si", 0.0, 0.1667, 0.1074], ["C", 0.1667, 0.6667, 0.1208], ["C", 0.3333, 0.0, 0.1208], ["C", 0.1667, 0.1667, 0.1208], ["C", 0.3333, 0.5, 0.1208], ["C", 0.5, 0.8333, 0.1208], ["C", 0.5, 0.3333, 0.1208], ["C", 0.6667, 0.6667, 0.1208], ["C", 0.8333, 0.0, 0.1208], ["C", 0.6667, 0.1667, 0.1208], ["C", 0.8333, 0.5, 0.1208], ["C", 0.0, 0.8333, 0.1208], ["C", 0.0, 0.3333, 0.1208], ["Si", 0.1667, 0.6667, 0.161], ["Si", 0.3333, 0.0, 0.161], ["Si", 0.1667, 0.1667, 0.161], ["Si", 0.3333, 0.5, 0.161], ["Si", 0.5, 0.8333, 0.161], ["Si", 0.5, 0.3333, 0.161], ["Si", 0.6667, 0.6667, 0.161], ["Si", 0.8333, 0.0, 0.161], ["Si", 0.6667, 0.1667, 0.161], ["Si", 0.8333, 0.5, 0.161], ["Si", 0.0, 0.8333, 0.161], ["Si", 0.0, 0.3333, 0.161], ["C", 1.0, 0.5, 0.1743], ["C", 0.1667, 0.8333, 0.1743], ["C", 0.0, 0.0, 0.1743], ["C", 0.1667, 0.3333, 0.1743], ["C", 0.3333, 0.6667, 0.1743], ["C", 0.3333, 0.1667, 0.1743], ["C", 0.5, 0.5, 0.1743], ["C", 0.6667, 0.8333, 0.1743], ["C", 0.5, 1.0, 0.1743], ["C", 0.6667, 0.3333, 0.1743], ["C", 0.8333, 0.6667, 0.1743], ["C", 0.8333, 0.1667, 0.1743], ["Si", 1.0, 0.5, 0.2147], ["Si", 0.1667, 0.8333, 0.2147], ["Si", 0.0, 0.0, 0.2147], ["Si", 0.1667, 0.3333, 0.2147], ["Si", 0.3333, 0.6667, 0.2147], ["Si", 0.3333, 0.1667, 0.2147], ["Si", 0.5, 0.5, 0.2147], ["Si", 0.6667, 0.8333, 0.2147], ["Si", 0.5, 1.0, 0.2147], ["Si", 0.6667, 0.3333, 0.2147], ["Si", 0.8333, 0.6667, 0.2147], ["Si", 0.8333, 0.1667, 0.2147], ["C", 0.1667, 0.6667, 0.2282], ["C", 0.3333, 0.0, 0.2282], ["C", 0.1667, 0.1667, 0.2282], ["C", 0.3333, 0.5, 0.2282], ["C", 0.5, 0.8333, 0.2282], ["C", 0.5, 0.3333, 0.2282], ["C", 0.6667, 0.6667, 0.2282], ["C", 0.8333, 0.0, 0.2282], ["C", 0.6667, 0.1667, 0.2282], ["C", 0.8333, 0.5, 0.2282], ["C", 0.0, 0.8333, 0.2282], ["C", 0.0, 0.3333, 0.2282], ["H", 0.1667, 0.6667, 0.251], ["H", 0.3333, 0.0, 0.251], ["H", 0.1667, 0.1667, 0.251], ["H", 0.3333, 0.5, 0.251], ["H", 0.5, 0.8333, 0.251], ["H", 0.5, 0.3333, 0.251], ["H", 0.6667, 0.6667, 0.251], ["H", 0.8333, 0.0, 0.251], ["H", 0.6667, 0.1667, 0.251], ["H", 0.8333, 0.5, 0.251], ["H", 0.0, 0.8333, 0.251], ["H", 0.0, 0.3333, 0.251], ["O", 0.0264, 0.2423, 0.9029], ["Si", 0.9173, 0.2565, 0.882], ["Sr", 0.3348, 0.9523, 0.9342], ["O", 0.4676, 0.8009, 0.6639], ["Sr", 0.6078, 0.44, 0.7118], ["O", 0.0053, 0.6549, 0.92], ["O", 0.1664, 0.3356, 0.9639], ["Si", 0.3277, 0.0789, 0.7525], ["O", 0.6418, 0.8329, 0.6184], ["O", 0.6259, 0.6531, 0.667], ["O", 0.4476, 0.8106, 0.7159], ["O", 0.1327, 0.1033, 0.6764], ["Si", 0.5322, 0.4291, 0.851], ["O", 0.1416, 0.8111, 0.9665], ["Sr", 0.1964, 0.1433, 0.8055], ["O", 0.8771, 0.5735, 0.7047], ["O", 0.1433, 0.2992, 0.7165], ["Si", 0.4252, 0.9911, 0.8427], ["O", 0.4822, 0.3107, 0.8772], ["O", 0.1392, 0.3565, 0.616], ["O", 0.0065, 0.3354, 0.8525], ["O", 0.8183, 0.1428, 0.9651], ["Si", 0.1793, 0.4684, 0.7218], ["Sr", 0.4956, 0.6596, 0.9322], ["O", 0.5981, 0.5779, 0.8704], ["O", 0.2591, 0.0693, 0.8988], ["Sr", 0.7326, 0.8232, 0.7074], ["Si", 0.9174, 0.5383, 0.7353], ["O", 0.6572, 0.2985, 0.6183], ["O", 0.9678, 0.4929, 0.8155], ["O", 0.1731, 0.9592, 0.7663], ["Si", 0.6771, 0.9998, 0.9539], ["O", 0.6856, 0.0203, 0.7391], ["O", 0.5709, 0.6199, 0.7412], ["O", 0.2539, 0.5681, 0.6924], ["O", 0.4044, 0.2068, 0.7751], ["Sr", 0.3372, 0.0422, 0.6556], ["O", 0.914, 0.8693, 0.7815], ["O", 0.8813, 0.6983, 0.8607], ["O", 0.7721, 0.4069, 0.7494], ["O", 0.1654, 0.8358, 0.6217], ["Si", 0.9957, 0.0926, 0.6569], ["O", 0.9779, 0.9747, 0.9657], ["O", 0.0377, 0.2674, 0.6598], ["O", 0.815, 0.6734, 0.6208], ["O", 0.4916, 0.7975, 0.768], ["O", 0.7018, 0.4723, 0.6579], ["Si", 0.9984, 0.6703, 0.9533], ["Si", 0.3787, 0.136, 0.8754], ["O", 0.2347, 0.8062, 0.6827], ["Si", 0.3287, 0.4917, 0.8189], ["O", 0.5342, 0.0226, 0.8177], ["Si", 0.4534, 0.6278, 0.7607], ["Si", 0.0012, 0.8513, 0.7548], ["O", 0.8512, 0.1903, 0.6169], ["O", 0.9965, 0.5258, 0.9671], ["O", 0.6501, 0.97, 0.9197], ["Sr", 0.8481, 0.6439, 0.8074], ["Sr", 0.7047, 0.439, 0.9251], ["O", 0.2868, 0.6492, 0.8943], ["Si", 0.5154, 0.918, 0.743], ["Si", 0.9791, 0.3322, 0.6334], ["O", 0.3261, 0.1373, 0.963], ["Si", 0.3425, 0.75, 0.6887], ["O", 0.163, 0.3878, 0.808], ["Si", 0.2303, 0.2182, 0.7021], ["Si", 0.7524, 0.7332, 0.8623], ["O", 0.9666, 0.8892, 0.7245], ["Si", 0.4954, 0.826, 0.6304], ["Sr", 0.0026, 0.6621, 0.659], ["O", 0.3737, 0.3847, 0.8356], ["O", 0.5317, 0.9994, 0.9658], ["Sr", 0.3317, 0.4594, 0.6509], ["O", 0.3349, 0.1937, 0.62], ["O", 0.2852, 0.1331, 0.7231], ["O", 0.637, 0.4245, 0.8277], ["O", 0.3753, 0.3426, 0.6883], ["O", 0.0007, 0.0311, 0.6244], ["O", 0.5314, 0.5114, 0.6185], ["Si", 0.7008, 0.3208, 0.6517], ["O", 0.6753, 0.3207, 0.965], ["O", 0.9842, 0.6833, 0.7564], ["Sr", 0.1103, 0.4643, 0.9308], ["O", 0.7863, 0.094, 0.8713], ["O", 0.4858, 0.065, 0.8751], ["O", 0.3049, 0.8214, 0.8504], ["O", 0.7334, 0.7888, 0.8321], ["O", 0.8493, 0.6592, 0.9651], ["O", 0.3485, 0.6144, 0.8406], ["Sr", 0.1307, 0.1382, 0.9338], ["Sr", 0.8258, 0.2068, 0.7028], ["O", 0.4937, 0.9711, 0.6191], ["O", 0.8631, 0.3621, 0.895], ["O", 0.847, 0.0134, 0.6738], ["O", 0.8786, 0.2135, 0.8021], ["O", 0.3276, 0.0795, 0.8413], ["O", 0.519, 0.5056, 0.9623], ["O", 0.0288, 0.4666, 0.7286], ["O", 0.3289, 0.6717, 0.9633], ["O", 0.428, 0.0055, 0.7465], ["O", 0.5396, 0.8403, 0.8713], ["Si", 0.37, 0.7257, 0.8658], ["O", 0.6006, 0.2039, 0.6748], ["Sr", 0.662, 0.263, 0.7931], ["Sr", 0.7309, 0.951, 0.799], ["Si", 0.6686, 0.588, 0.6411], ["O", 0.2894, 0.5402, 0.7476], ["O", 0.764, 0.8406, 0.8894], ["O", 0.3555, 0.678, 0.6176], ["Sr", 0.0233, 0.5944, 0.8696], ["Si", 0.6915, 0.9438, 0.8875], ["O", 0.8675, 0.3554, 0.6579], ["Si", 0.9949, 0.3579, 0.8181], ["O", 0.6649, 0.8498, 0.9658], ["O", 0.0068, 0.4899, 0.6183], ["O", 0.4388, 0.5584, 0.7923]]}, "definitions": "The barrier for holes is the channel's valence edge less the insulator's, and that for electrons is the insulator's conduction edge less the channel's. By our own rule, the glass's valence edge passes over one filled level for every 20 anions, which in oxides usually puts it 0.2 to 0.7 eV under the highest, and with nitrogen can put it further. Its conduction edge passes over up to as many empty levels that are spread over fewer than ten atoms.", "run_times": ["r²SCAN and HSE06 on the channel's crystal (8 atoms): 8 s on 16 vCPUs (Intel Xeon).", "melt, quench and vibrations of the glass with PET-MAD, 6 runs (112 atoms): 1,061 to 1,990 s each on 4 vCPUs (AMD EPYC, Intel Xeon).", "r²SCAN relaxation of the glass in the DFT code, 6 runs (112 atoms): 178 to 519 s each on 16 vCPUs (AMD EPYC, Intel Xeon).", "levels of the glass in the DFT code, once with HSE06 and twice with dielectric-dependent PBE0, 6 runs (112 atoms): 252 to 807 s each on 16 vCPUs (AMD EPYC).", "melt and quench of the insulator on the channel with PET-MAD, 10 runs (284 atoms): 754 to 1,979 s each on 16 vCPUs (AMD EPYC, Intel Xeon).", "r²SCAN relaxation of the stack in the DFT code, 10 runs (380 atoms): 244 to 595 s each on 16 vCPUs (AMD EPYC, Intel Xeon)."]}